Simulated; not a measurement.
{"formula": "TiFeGe", "space_group": "I4/mmm", "property": "magnetic ground state among collinear orders", "method": {"name": "r²SCAN", "program": "dft", "known_error": "On metals of V to Ni other than oxides and halides in our tests, it told rightly whether a magnet has a net moment or is an antiferromagnet in 82 of 96, made strong magnets' net moments 14% too large on average, and gave moments to 13 of 22 that have no magnetic order. Its competing phases and elements may have used any of our builds. Put on one zero, their energies agreed within 0.13 meV per atom in nine of ten, but about one magnetic run in fifty ended in another state."}, "notes": ["The moments are spins alone, and a site's is that within a sphere whose radius is about 0.4 of its atom's shortest bond.", "The polarisation is averaged over about 0.1 eV.", "Moments that are too large can reverse the polarisation's sign, as they do in iron.", "r²SCAN puts the magnetic metals Cr, Fe and Co too low in energy beside many of their compounds, so one that has been made can seem unstable, most of all where that element is among its competing phases.", "In our tests r²SCAN made most magnetic metals' net moments too large, a few by over half. A weak moment can be several times too large, and even a large one may not be real."], "caution": "Some of these results are doubtful; see the notes after them.", "structure": {"cell": {"a": 3.605, "c": 13.404}, "sites": [["Ti", "4e", 0, 0, 0.1712], ["Fe", "4c", 0, 0.5, 0], ["Ge", "4e", 0, 0, 0.3664]], "relaxed_in": "r²SCAN", "starting_structure": "a calculated one from the Alexandria database"}, "values": {"magnetic_order": "ferromagnetic", "kind_of_order_is_decided_in_this_method": true, "net_moment_μB_per_formula_unit": 2.53, "magnetisation_T": 0.68, "site_moments_μB": {"Ti": -0.08, "Fe": 2.74}, "spin_polarisation_at_fermi_level_percent": 11, "list_of_orders": [{"order": "parallel spins", "energy_meV_per_magnetic_atom": 0}, {"order": "spins opposed in none of the Fe–Fe pairs at 2.55 Å and half at 6.70 Å", "energy_meV_per_magnetic_atom": 7.0}, {"order": "spins opposed in none of the Fe–Fe pairs at 2.55 Å and all at 6.70 Å", "energy_meV_per_magnetic_atom": 16.6}, {"order": "spins opposed in half of the Fe–Fe pairs at 2.55 Å and half at 6.70 Å", "energy_meV_per_magnetic_atom": 185}, {"order": "spins opposed in all of the Fe–Fe pairs at 2.55 Å and all at 6.70 Å", "energy_meV_per_magnetic_atom": 356}]}, "ground_state": {"method": "r²SCAN", "program": "dft", "energy_above_hull_meV_per_atom": 11}, "notes_on_the_results": {"notes": ["By their coarse meshes of k-points, the list's energies can be several meV off.", "The crystal lies 11 meV per atom above another structure of this formula, one from our own calculations in space group Pnma.", "This is the lowest state found from ten collinear starts. The list's distances and energies, per Fe, are from rougher runs with fewer k-points, on the structure relaxed from parallel spins. With the two compared states relaxed and with the full k-points, the best other state of short period (spins opposed in none of the pairs at 2.55 Å and all at 6.70 Å) lies 17.7 meV per Fe higher. An order that turns over less often, as with two layers up and two down, or unevenly, as with one spin in four, lies closer to parallel spins, at +8.5 meV per Fe with the full k-points, but isn't counted as the best other state. The list leaves out further states, from +206 up."]}}